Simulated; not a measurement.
{"formula": "HfIr2Au", "space_group": "P4/mmm", "property": "Mössbauer parameters", "of": {"nucleus": "197Au"}, "method": {"name": "r²SCAN", "program": "dft", "known_error": "Those of linear gold(I) were 11 to 38% too small, and those of square-planar gold(III) up to 1.9 mm/s off, most of all where the measured one is near zero."}, "notes": ["Spin–orbit coupling is left out, which can move the gradients at and beside Hf, Ir and Au. In our tests it moved some heavy elements' by next to nothing, and Bi's in Bi₂Se₃ by over half.", "The line was fitted to shifts from −1.47 to +2.45 mm/s, so one outside that range may be further off."], "structure": {"cell": {"a": 4.075, "c": 3.85}, "sites": [["Hf", "1a", 0, 0, 0], ["Ir", "2e", 0, 0.5, 0.5], ["Au", "1c", 0.5, 0.5, 0]], "relaxed_in": "r²SCAN", "starting_structure": "a calculated one from the Alexandria database"}, "values": {"sites": {"Au": {"isomer_shift_mm_per_s": null, "quadrupole_splitting_mm_per_s": -0.38, "Vzz_1e21_V_per_m2": -3.59, "asymmetry": 0, "Vzz_axis": "along c"}}}, "ground_state": {"method": "r²SCAN", "program": "dft", "energy_above_hull_meV_per_atom": 93, "magnetic_order": "none"}, "notes_on_the_results": {"notes": ["The parameters are for atoms at rest. Velocities are for the γ ray of 77.3 keV. The splitting has the sign of eQVzz, for the ground level's tabulated quadrupole moment Q of +547 mb (Stone, IAEA, INDC(NDS)-0833, 2021).", "At Au the isomer shift comes out as +2.77 mm/s.", "By Löwdin's projections in the DFT code, Au's d orbitals hold 9.46 electrons, and dxy + dx²−y² − (dxz + dyz)/2 − dz² is −0.01, with z along the axis of Vzz. These counts move charge from anions to cations, so they compare only between sites with like neighbours, and to about 0.03 electron. A positive imbalance makes Vzz more positive, but uneven p orbitals, which aren't counted, often outweigh it.", "The isomer shift is against a source in Pt, from the density at the nucleus by a straight line that is fitted to the measured shifts of 12 sites. It misses those by nearly a fifth of their range, so the shift isn't given as a value."]}, "run_times": {"this_property": ["r²SCAN single point with electric field gradients (4 atoms, 15,870 k-points): 3.4 min on 4 vCPUs (Intel Xeon).", "r²SCAN single point with electric field gradients on a coarser k-mesh as a check (4 atoms, 5,880 k-points): 39 s on 4 vCPUs (Intel Xeon).", "r²SCAN single point (4 atoms, 3,072 k-points): 51 s on 4 vCPUs (Intel Xeon).", "Together these used 20 vCPU-minutes."]}}